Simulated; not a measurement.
{"material": "amorphous Zr₀.₈Y₀.₂O₁.₆₃N₀.₁₈ on GaN", "family": "amorphous insulators on GaN and silicon carbide", "design": {"channel": "GaN", "host": "Zr", "guest": "Y", "share": 0.2, "nitrogen": 0.1}, "what": "one periodic stack of amorphous Zr₀.₈Y₀.₂O₁.₆₃N₀.₁₈ and GaN(0001), with two interfaces", "formula": "Ga120Y8Zr32H18N128O73", "method": "Quenched from the melt with the learned potential PET-MAD, and partly relaxed in r²SCAN with the channel's inner planes held. The barriers use this stack's line-up, HSE06 edges for the channel, and dielectric-dependent PBE0 edges for the vibrating glass. The channel is two mirrored halves, whose backs are capped with hydrogen and face each other across a gap.", "check_against_measurements": {"summary": "Barriers for holes were compared with 18 photoemission values from three groups, mostly of simple oxides on GaN. A change of insulator within one group's values was 0.63 eV off, against 1.03 eV for predicting no change, but among the metal oxides alone it was hardly better than predicting no change. Barriers for electrons failed the same check (1.6 eV off, no better than no change), and oxynitrides, the interface's own dipole and the other properties are unchecked.", "properties": {"barrier for holes": {"bar": "missed, with an error in a change of 0.63 eV, where 0.5 was allowed and predicting no change gives 1.03", "least_change_taken_as_resolved": "0.65 eV"}}, "failed": {"barrier for electrons": "an error in a change of 1.63 eV, against a bar of 0.50 and 1.60 for predicting no change"}}, "known_limit": "Against 12 measured cases on GaN and SiC, ten of this method's conduction edges were within about 0.8 eV, as often high as low. MgO's was about 3 eV too low, and that of an oxide of Al and Ti 1.5 eV too high. So a change in the barrier for electrons between insulators was no better than predicting none.", "caveats": ["By our own rule, a cell is partly crystallised if its cations' strongest Bragg peak is over half a perfect crystal's. Glassy ones have 0.15 to 0.4 of it, and some lie between.", "The hybrid's gaps of these glasses can miss those of real films by about 2 eV either way. Silica's is 9.9 eV against a measured 8.9 (Afanas'ev and Stesmans, 2000), and MgO's barriers on GaN are 2.3 eV for holes and 0.1 for electrons, against a measured 1.2 and 2.8 (Supardan and colleagues, 2019)."], "against_photoemission": "This very pair wasn't compared. In the check's ZrO₂ on GaN, the insulator's conduction edge over the channel's valence edge is 0.32 eV below one group's measured value, and the barrier for holes is 0.75 eV above one group's measured value. Nitrogen moves the valence edge, and this design may miss by another amount.", "quench_ps": 13.8, "partly_crystallised": false, "strongest_bragg_peak_of_the_cations": 0.28, "barriers_ev": {"electrons": 0.889, "holes": 0.723}, "r2scan_gap_at_one_k_point_ev": 2.306, "largest_force_left_ev_angstrom": 0.041, "structure_from_learned_potential": {"lattice_angstrom": [[9.567, 5.524, 0.0], [-9.567, 5.524, 0.0], [0.0, 0.0, 45.716]], "sites_fractional": [["Ga", 0.9996, 0.5025, 0.6137], ["Ga", 0.1645, 0.8343, 0.6157], ["Ga", 0.0051, 0.0077, 0.6166], ["Ga", 0.1657, 0.3376, 0.6136], ["Ga", 0.3267, 0.6659, 0.6112], ["Ga", 0.3368, 0.1744, 0.6149], ["Ga", 0.5036, 0.5012, 0.613], ["Ga", 0.6662, 0.8388, 0.6119], ["Ga", 0.4982, 0.0028, 0.6137], ["Ga", 0.6684, 0.3358, 0.6157], ["Ga", 0.8329, 0.6697, 0.6059], ["Ga", 0.8338, 0.1683, 0.6152], ["N", 0.1621, 0.6702, 0.5989], ["N", 0.3285, 0.0026, 0.601], ["N", 0.1695, 0.1712, 0.5999], ["N", 0.3362, 0.5014, 0.5994], ["N", 0.4961, 0.8351, 0.5991], ["N", 0.5044, 0.3356, 0.5997], ["N", 0.6665, 0.6705, 0.5985], ["N", 0.8372, 0.0039, 0.6002], ["N", 0.6675, 0.1701, 0.6005], ["N", 0.8317, 0.5012, 0.5995], ["N", 0.0007, 0.838, 0.6003], ["N", 0.9982, 0.3361, 0.5998], ["Ga", 0.1656, 0.6673, 0.5567], ["Ga", 0.3324, 0.0005, 0.5577], ["Ga", 0.1673, 0.1672, 0.5575], ["Ga", 0.3333, 0.4994, 0.5568], ["Ga", 0.4993, 0.834, 0.5566], ["Ga", 0.5005, 0.3329, 0.5571], ["Ga", 0.665, 0.667, 0.5556], ["Ga", 0.835, 0.0014, 0.5575], ["Ga", 0.6672, 0.1672, 0.5576], ["Ga", 0.8329, 0.4979, 0.5563], ["Ga", 0.0026, 0.8365, 0.5567], ["Ga", 0.9997, 0.3331, 0.5572], ["N", 0.0, 0.5, 0.5429], ["N", 0.1667, 0.8333, 0.5429], ["N", 0.0, 0.0, 0.5429], ["N", 0.1667, 0.3333, 0.5429], ["N", 0.3333, 0.6667, 0.5429], ["N", 0.3333, 0.1667, 0.5429], ["N", 0.5, 0.5, 0.5429], ["N", 0.6667, 0.8333, 0.5429], ["N", 0.5, 0.0, 0.5429], ["N", 0.6667, 0.3333, 0.5429], ["N", 0.8333, 0.6667, 0.5429], ["N", 0.8333, 0.1667, 0.5429], ["Ga", 0.0, 0.5, 0.5001], ["Ga", 0.1667, 0.8333, 0.5001], ["Ga", 0.0, 0.0, 0.5001], ["Ga", 0.1667, 0.3333, 0.5001], ["Ga", 0.3333, 0.6667, 0.5001], ["Ga", 0.3333, 0.1667, 0.5001], ["Ga", 0.5, 0.5, 0.5001], ["Ga", 0.6667, 0.8333, 0.5001], ["Ga", 0.5, 0.0, 0.5001], ["Ga", 0.6667, 0.3333, 0.5001], ["Ga", 0.8333, 0.6667, 0.5001], ["Ga", 0.8333, 0.1667, 0.5001], ["N", 0.1667, 0.6667, 0.4861], ["N", 0.3333, 1.0, 0.4861], ["N", 0.1667, 0.1667, 0.4861], ["N", 0.3333, 0.5, 0.4861], ["N", 0.5, 0.8333, 0.4861], ["N", 0.5, 0.3333, 0.4861], ["N", 0.6667, 0.6667, 0.4861], ["N", 0.8333, 1.0, 0.4861], ["N", 0.6667, 0.1667, 0.4861], ["N", 0.8333, 0.5, 0.4861], ["N", 0.0, 0.8333, 0.4861], ["N", 1.0, 0.3333, 0.4861], ["Ga", 0.1667, 0.6667, 0.4433], ["Ga", 0.3333, 1.0, 0.4433], ["Ga", 0.1667, 0.1667, 0.4433], ["Ga", 0.3333, 0.5, 0.4433], ["Ga", 0.5, 0.8333, 0.4433], ["Ga", 0.5, 0.3333, 0.4433], ["Ga", 0.6667, 0.6667, 0.4433], ["Ga", 0.8333, 1.0, 0.4433], ["Ga", 0.6667, 0.1667, 0.4433], ["Ga", 0.8333, 0.5, 0.4433], ["Ga", 0.0, 0.8333, 0.4433], ["Ga", 1.0, 0.3333, 0.4433], ["N", 0.0, 0.5, 0.4293], ["N", 0.1667, 0.8333, 0.4293], ["N", 0.0, 0.0, 0.4293], ["N", 0.1667, 0.3333, 0.4293], ["N", 0.3333, 0.6667, 0.4293], ["N", 0.3333, 0.1667, 0.4293], ["N", 0.5, 0.5, 0.4293], ["N", 0.6667, 0.8333, 0.4293], ["N", 0.5, 0.0, 0.4293], ["N", 0.6667, 0.3333, 0.4293], ["N", 0.8333, 0.6667, 0.4293], ["N", 0.8333, 0.1667, 0.4293], ["Ga", 0.0, 0.5, 0.3865], ["Ga", 0.1667, 0.8333, 0.3865], ["Ga", 0.0, 0.0, 0.3865], ["Ga", 0.1667, 0.3333, 0.3865], ["Ga", 0.3333, 0.6667, 0.3865], ["Ga", 0.3333, 0.1667, 0.3865], ["Ga", 0.5, 0.5, 0.3865], ["Ga", 0.6667, 0.8333, 0.3865], ["Ga", 0.5, 0.0, 0.3865], ["Ga", 0.6667, 0.3333, 0.3865], ["Ga", 0.8333, 0.6667, 0.3865], ["Ga", 0.8333, 0.1667, 0.3865], ["N", 0.1667, 0.6667, 0.3725], ["N", 0.3333, 1.0, 0.3725], ["N", 0.1667, 0.1667, 0.3725], ["N", 0.3333, 0.5, 0.3725], ["N", 0.5, 0.8333, 0.3725], ["N", 0.5, 0.3333, 0.3725], ["N", 0.6667, 0.6667, 0.3725], ["N", 0.8333, 1.0, 0.3725], ["N", 0.6667, 0.1667, 0.3725], ["N", 0.8333, 0.5, 0.3725], ["N", 0.0, 0.8333, 0.3725], ["N", 1.0, 0.3333, 0.3725], ["H", 0.3333, 1.0, 0.3502], ["H", 0.1667, 0.1667, 0.3502], ["H", 0.3333, 0.5, 0.3502], ["H", 0.5, 0.8333, 0.3502], ["H", 0.6667, 0.6667, 0.3502], ["H", 0.6667, 0.1667, 0.3502], ["H", 0.8333, 0.5, 0.3502], ["H", 0.0, 0.8333, 0.3502], ["H", 1.0, 0.3333, 0.3502], ["Ga", 0.0043, 0.5, 0.9981], ["Ga", 0.1652, 0.832, 0.0007], ["Ga", 0.9994, 0.9953, 0.9983], ["Ga", 0.1652, 0.3301, 0.0004], ["Ga", 0.3349, 0.6659, 0.0008], ["Ga", 0.3314, 0.1648, 0.0003], ["Ga", 0.4971, 0.4963, 0.0004], ["Ga", 0.6648, 0.8289, 0.002], ["Ga", 0.5025, 0.9979, 1.0], ["Ga", 0.6676, 0.3319, 0.9982], ["Ga", 0.8293, 0.6657, 0.9994], ["Ga", 0.835, 0.1661, 0.0006], ["N", 0.1662, 0.6655, 0.0142], ["N", 0.3349, 0.9993, 0.0134], ["N", 0.1647, 0.1627, 0.0137], ["N", 0.3313, 0.4969, 0.0142], ["N", 0.5002, 0.8332, 0.0148], ["N", 0.5008, 0.331, 0.0133], ["N", 0.6624, 0.6618, 0.015], ["N", 0.8343, 0.9979, 0.0134], ["N", 0.6681, 0.167, 0.0136], ["N", 0.8348, 0.4981, 0.0125], ["N", 0.9974, 0.8298, 0.014], ["N", 0.0005, 0.3336, 0.0139], ["Ga", 0.1661, 0.6661, 0.0567], ["Ga", 0.3337, 0.9999, 0.0566], ["Ga", 0.1661, 0.1658, 0.0566], ["Ga", 0.3332, 0.4996, 0.0568], ["Ga", 0.4999, 0.8335, 0.0572], ["Ga", 0.5007, 0.3333, 0.0564], ["Ga", 0.6663, 0.6658, 0.0572], ["Ga", 0.8342, 0.9999, 0.0565], ["Ga", 0.667, 0.1672, 0.0565], ["Ga", 0.8338, 0.4997, 0.0558], ["Ga", 0.9994, 0.8329, 0.0565], ["Ga", 0.0003, 0.3341, 0.0567], ["N", 0.0, 0.5, 0.0708], ["N", 0.1667, 0.8333, 0.0708], ["N", 0.0, 0.0, 0.0708], ["N", 0.1667, 0.3333, 0.0708], ["N", 0.3333, 0.6667, 0.0708], ["N", 0.3333, 0.1667, 0.0708], ["N", 0.5, 0.5, 0.0708], ["N", 0.6667, 0.8333, 0.0708], ["N", 0.5, 0.0, 0.0708], ["N", 0.6667, 0.3333, 0.0708], ["N", 0.8333, 0.6667, 0.0708], ["N", 0.8333, 0.1667, 0.0708], ["Ga", 0.0, 0.5, 0.1136], ["Ga", 0.1667, 0.8333, 0.1136], ["Ga", 0.0, 0.0, 0.1136], ["Ga", 0.1667, 0.3333, 0.1136], ["Ga", 0.3333, 0.6667, 0.1136], ["Ga", 0.3333, 0.1667, 0.1136], ["Ga", 0.5, 0.5, 0.1136], ["Ga", 0.6667, 0.8333, 0.1136], ["Ga", 0.5, 0.0, 0.1136], ["Ga", 0.6667, 0.3333, 0.1136], ["Ga", 0.8333, 0.6667, 0.1136], ["Ga", 0.8333, 0.1667, 0.1136], ["N", 0.1667, 0.6667, 0.1276], ["N", 0.3333, 1.0, 0.1276], ["N", 0.1667, 0.1667, 0.1276], ["N", 0.3333, 0.5, 0.1276], ["N", 0.5, 0.8333, 0.1276], ["N", 0.5, 0.3333, 0.1276], ["N", 0.6667, 0.6667, 0.1276], ["N", 0.8333, 1.0, 0.1276], ["N", 0.6667, 0.1667, 0.1276], ["N", 0.8333, 0.5, 0.1276], ["N", 0.0, 0.8333, 0.1276], ["N", 1.0, 0.3333, 0.1276], ["Ga", 0.1667, 0.6667, 0.1704], ["Ga", 0.3333, 1.0, 0.1704], ["Ga", 0.1667, 0.1667, 0.1704], ["Ga", 0.3333, 0.5, 0.1704], ["Ga", 0.5, 0.8333, 0.1704], ["Ga", 0.5, 0.3333, 0.1704], ["Ga", 0.6667, 0.6667, 0.1704], ["Ga", 0.8333, 1.0, 0.1704], ["Ga", 0.6667, 0.1667, 0.1704], ["Ga", 0.8333, 0.5, 0.1704], ["Ga", 0.0, 0.8333, 0.1704], ["Ga", 1.0, 0.3333, 0.1704], ["N", 0.0, 0.5, 0.1844], ["N", 0.1667, 0.8333, 0.1844], ["N", 0.0, 0.0, 0.1844], ["N", 0.1667, 0.3333, 0.1844], ["N", 0.3333, 0.6667, 0.1844], ["N", 0.3333, 0.1667, 0.1844], ["N", 0.5, 0.5, 0.1844], ["N", 0.6667, 0.8333, 0.1844], ["N", 0.5, 0.0, 0.1844], ["N", 0.6667, 0.3333, 0.1844], ["N", 0.8333, 0.6667, 0.1844], ["N", 0.8333, 0.1667, 0.1844], ["Ga", 0.0, 0.5, 0.2272], ["Ga", 0.1667, 0.8333, 0.2272], ["Ga", 0.0, 0.0, 0.2272], ["Ga", 0.1667, 0.3333, 0.2272], ["Ga", 0.3333, 0.6667, 0.2272], ["Ga", 0.3333, 0.1667, 0.2272], ["Ga", 0.5, 0.5, 0.2272], ["Ga", 0.6667, 0.8333, 0.2272], ["Ga", 0.5, 0.0, 0.2272], ["Ga", 0.6667, 0.3333, 0.2272], ["Ga", 0.8333, 0.6667, 0.2272], ["Ga", 0.8333, 0.1667, 0.2272], ["N", 0.1667, 0.6667, 0.2412], ["N", 0.3333, 1.0, 0.2412], ["N", 0.1667, 0.1667, 0.2412], ["N", 0.3333, 0.5, 0.2412], ["N", 0.5, 0.8333, 0.2412], ["N", 0.5, 0.3333, 0.2412], ["N", 0.6667, 0.6667, 0.2412], ["N", 0.8333, 1.0, 0.2412], ["N", 0.6667, 0.1667, 0.2412], ["N", 0.8333, 0.5, 0.2412], ["N", 0.0, 0.8333, 0.2412], ["N", 1.0, 0.3333, 0.2412], ["H", 0.3333, 1.0, 0.2636], ["H", 0.1667, 0.1667, 0.2636], ["H", 0.3333, 0.5, 0.2636], ["H", 0.5, 0.8333, 0.2636], ["H", 0.6667, 0.6667, 0.2636], ["H", 0.6667, 0.1667, 0.2636], ["H", 0.8333, 0.5, 0.2636], ["H", 0.0, 0.8333, 0.2636], ["H", 1.0, 0.3333, 0.2636], ["O", 0.1779, 0.3985, 0.9072], ["Zr", 0.1939, 0.6864, 0.9372], ["O", 0.8624, 0.1526, 0.7178], ["O", 0.5085, 0.6443, 0.7509], ["N", 0.0324, 0.0181, 0.6573], ["O", 0.7243, 0.6186, 0.7729], ["O", 0.7936, 0.3516, 0.7379], ["O", 0.5288, 0.0179, 0.9593], ["O", 0.9786, 0.8975, 0.8893], ["O", 0.7241, 0.6487, 0.8514], ["O", 0.3626, 0.225, 0.6556], ["N", 0.8805, 0.1476, 0.8981], ["Zr", 0.7586, 0.2221, 0.8791], ["Zr", 0.8412, 0.5173, 0.9371], ["Zr", 0.1054, 0.9397, 0.9277], ["N", 0.4271, 0.4368, 0.8467], ["O", 0.3151, 0.9756, 0.913], ["O", 0.171, 0.1443, 0.9106], ["Y", 0.3467, 0.1087, 0.7538], ["Zr", 0.7048, 0.8313, 0.8605], ["O", 0.0035, 0.7927, 0.8269], ["Zr", 0.4632, 0.8027, 0.7376], ["O", 0.0468, 0.4162, 0.805], ["Zr", 0.2889, 0.4954, 0.8698], ["O", 0.1819, 0.0851, 0.8468], ["O", 0.6871, 0.8139, 0.9048], ["Zr", 0.9932, 0.3142, 0.9322], ["Zr", 0.091, 0.6016, 0.8208], ["Y", 0.8524, 0.3273, 0.6844], ["N", 0.8711, 0.9992, 0.8409], ["Zr", 0.6974, 0.1268, 0.7493], ["O", 0.3727, 0.4364, 0.7919], ["Zr", 0.3554, 0.4462, 0.7462], ["O", 0.3617, 0.1551, 0.8044], ["O", 0.625, 0.7558, 0.815], ["O", 0.0529, 0.4725, 0.7065], ["O", 0.2626, 0.6473, 0.7522], ["O", 0.4521, 0.5182, 0.9027], ["O", 0.2488, 0.7919, 0.8015], ["Zr", 0.7252, 0.7209, 0.7337], ["O", 0.3668, 0.4051, 0.7012], ["N", 0.1262, 0.2989, 0.8492], ["O", 0.7418, 0.5683, 0.9029], ["O", 0.9867, 0.5049, 0.6537], ["Y", 0.8079, 0.9807, 0.6824], ["O", 0.5933, 0.0031, 0.714], ["O", 0.1494, 0.3295, 0.7479], ["O", 0.8533, 0.9059, 0.7564], ["O", 0.0683, 0.1344, 0.7942], ["O", 0.5855, 0.0798, 0.9013], ["Zr", 0.9877, 0.1202, 0.7497], ["Y", 0.8954, 0.8755, 0.8019], ["O", 0.6664, 0.3269, 0.9561], ["Zr", 0.6644, 0.4134, 0.7568], ["O", 0.5377, 0.5194, 0.653], ["O", 0.6684, 0.5185, 0.7168], ["Zr", 0.6391, 0.6562, 0.9363], ["Zr", 0.5711, 0.2094, 0.8197], ["O", 0.538, 0.8596, 0.8595], ["O", 0.14, 0.8086, 0.6568], ["O", 0.3603, 0.7742, 0.6971], ["Zr", 0.2565, 0.2658, 0.8217], ["Zr", 0.5675, 0.44, 0.8784], ["O", 0.1692, 0.8338, 0.9598], ["Zr", 0.1958, 0.2156, 0.678], ["O", 0.6829, 0.3583, 0.6566], ["Zr", 0.3147, 0.3381, 0.9315], ["N", 0.015, 0.5014, 0.9549], ["Zr", 0.9427, 0.7044, 0.871], ["Y", 0.4754, 0.6607, 0.6734], ["O", 0.4553, 0.336, 0.7506], ["Zr", 0.0654, 0.8972, 0.6886], ["Zr", 0.4292, 0.0038, 0.6928], ["O", 0.1534, 0.3296, 0.6536], ["O", 0.7532, 0.1971, 0.8331], ["Zr", 0.5678, 0.5513, 0.811], ["O", 0.8275, 0.161, 0.6554], ["O", 0.1568, 0.3168, 0.9597], ["O", 0.4343, 0.0038, 0.8358], ["O", 0.3029, 0.7054, 0.8986], ["O", 0.2906, 0.6337, 0.6506], ["O", 0.0048, 0.6009, 0.7779], ["O", 0.359, 0.9265, 0.7427], ["Zr", 0.149, 0.6401, 0.681], ["O", 0.0218, 0.7009, 0.9126], ["O", 0.5802, 0.195, 0.7725], ["Zr", 0.2195, 0.9488, 0.8229], ["O", 0.5732, 0.9307, 0.7721], ["O", 0.8588, 0.3766, 0.9069], ["O", 0.262, 0.0359, 0.7027], ["O", 0.8491, 0.1666, 0.9597], ["O", 0.4808, 0.0119, 0.6528], ["O", 0.6187, 0.7905, 0.7091], ["Zr", 0.4838, 0.1483, 0.9359], ["Zr", 0.9378, 0.2075, 0.8167], ["N", 0.8684, 0.1851, 0.7746], ["O", 0.9552, 0.5448, 0.8532], ["O", 0.3313, 0.6768, 0.9612], ["O", 0.074, 0.0906, 0.7132], ["O", 0.5325, 0.213, 0.7071], ["O", 0.2791, 0.6191, 0.8381], ["O", 0.4689, 0.2944, 0.9098], ["O", 0.1926, 0.8247, 0.8602], ["O", 0.0872, 0.7415, 0.714], ["O", 0.008, 0.9748, 0.9584], ["Y", 0.6961, 0.9903, 0.9328], ["O", 0.4757, 0.4876, 0.9592], ["Zr", 0.0335, 0.1078, 0.8759], ["Zr", 0.5423, 0.3743, 0.6828], ["Zr", 0.3789, 0.8929, 0.8801], ["O", 0.6324, 0.4063, 0.8043], ["O", 0.1448, 0.9335, 0.7754], ["O", 0.8638, 0.8111, 0.7007], ["Zr", 0.1603, 0.7681, 0.7565], ["Y", 0.4586, 0.821, 0.8139], ["O", 0.6506, 0.8313, 0.6515], ["Y", 0.0169, 0.4279, 0.755], ["N", 0.7938, 0.648, 0.9588], ["O", 0.6141, 0.2975, 0.8603], ["O", 0.3367, 0.1712, 0.9588], ["O", 0.6516, 0.8136, 0.9615]]}, "structure_after_r2scan": {"lattice_angstrom": [[9.567, 5.524, 0.0], [-9.567, 5.524, 0.0], [0.0, 0.0, 45.716]], "sites_fractional": [["Ga", 0.0006, 0.5024, 0.6138], ["Ga", 0.166, 0.8342, 0.6158], ["Ga", 0.0072, 0.0069, 0.6164], ["Ga", 0.1669, 0.3367, 0.614], ["Ga", 0.3276, 0.6649, 0.6113], ["Ga", 0.3379, 0.1743, 0.6153], ["Ga", 0.5039, 0.501, 0.6138], ["Ga", 0.6699, 0.8405, 0.6118], ["Ga", 0.4992, 0.0024, 0.6143], ["Ga", 0.669, 0.3352, 0.6162], ["Ga", 0.8338, 0.6691, 0.6065], ["Ga", 0.8355, 0.1684, 0.6154], ["N", 0.1634, 0.6698, 0.5991], ["N", 0.3302, 0.0027, 0.6011], ["N", 0.1716, 0.1717, 0.5999], ["N", 0.3369, 0.5007, 0.5995], ["N", 0.4978, 0.835, 0.5995], ["N", 0.5057, 0.3362, 0.6001], ["N", 0.6673, 0.6701, 0.5988], ["N", 0.8398, 0.0053, 0.5999], ["N", 0.6683, 0.1695, 0.6008], ["N", 0.8324, 0.5005, 0.5997], ["N", 0.002, 0.8365, 0.6002], ["N", 1.0, 0.3362, 0.5999], ["Ga", 0.1658, 0.6674, 0.5568], ["Ga", 0.3327, 0.0007, 0.5579], ["Ga", 0.1677, 0.1675, 0.5576], ["Ga", 0.3334, 0.4991, 0.557], ["Ga", 0.4994, 0.8341, 0.5569], ["Ga", 0.5007, 0.3331, 0.5575], ["Ga", 0.665, 0.6668, 0.5559], ["Ga", 0.8355, 0.0019, 0.5574], ["Ga", 0.6672, 0.1671, 0.5579], ["Ga", 0.8328, 0.4978, 0.5565], ["Ga", 0.0026, 0.8362, 0.5568], ["Ga", 0.9999, 0.3331, 0.5574], ["N", 0.0, 0.5, 0.5429], ["N", 0.1667, 0.8333, 0.5429], ["N", 0.0, 0.0, 0.5429], ["N", 0.1667, 0.3333, 0.5429], ["N", 0.3333, 0.6667, 0.5429], ["N", 0.3333, 0.1667, 0.5429], ["N", 0.5, 0.5, 0.5429], ["N", 0.6667, 0.8333, 0.5429], ["N", 0.5, 0.0, 0.5429], ["N", 0.6667, 0.3333, 0.5429], ["N", 0.8333, 0.6667, 0.5429], ["N", 0.8333, 0.1667, 0.5429], ["Ga", 0.0, 0.5, 0.5001], ["Ga", 0.1667, 0.8333, 0.5001], ["Ga", 0.0, 0.0, 0.5001], ["Ga", 0.1667, 0.3333, 0.5001], ["Ga", 0.3333, 0.6667, 0.5001], ["Ga", 0.3333, 0.1667, 0.5001], ["Ga", 0.5, 0.5, 0.5001], ["Ga", 0.6667, 0.8333, 0.5001], ["Ga", 0.5, 0.0, 0.5001], ["Ga", 0.6667, 0.3333, 0.5001], ["Ga", 0.8333, 0.6667, 0.5001], ["Ga", 0.8333, 0.1667, 0.5001], ["N", 0.1667, 0.6667, 0.4861], ["N", 0.3333, 1.0, 0.4861], ["N", 0.1667, 0.1667, 0.4861], ["N", 0.3333, 0.5, 0.4861], ["N", 0.5, 0.8333, 0.4861], ["N", 0.5, 0.3333, 0.4861], ["N", 0.6667, 0.6667, 0.4861], ["N", 0.8333, 1.0, 0.4861], ["N", 0.6667, 0.1667, 0.4861], ["N", 0.8333, 0.5, 0.4861], ["N", 0.0, 0.8333, 0.4861], ["N", 1.0, 0.3333, 0.4861], ["Ga", 0.1667, 0.6667, 0.4433], ["Ga", 0.3333, 1.0, 0.4433], ["Ga", 0.1667, 0.1667, 0.4433], ["Ga", 0.3333, 0.5, 0.4433], ["Ga", 0.5, 0.8333, 0.4433], ["Ga", 0.5, 0.3333, 0.4433], ["Ga", 0.6667, 0.6667, 0.4433], ["Ga", 0.8333, 1.0, 0.4433], ["Ga", 0.6667, 0.1667, 0.4433], ["Ga", 0.8333, 0.5, 0.4433], ["Ga", 0.0, 0.8333, 0.4433], ["Ga", 1.0, 0.3333, 0.4433], ["N", 0.0, 0.5, 0.4293], ["N", 0.1667, 0.8333, 0.4293], ["N", 0.0, 0.0, 0.4293], ["N", 0.1667, 0.3333, 0.4293], ["N", 0.3333, 0.6667, 0.4293], ["N", 0.3333, 0.1667, 0.4293], ["N", 0.5, 0.5, 0.4293], ["N", 0.6667, 0.8333, 0.4293], ["N", 0.5, 0.0, 0.4293], ["N", 0.6667, 0.3333, 0.4293], ["N", 0.8333, 0.6667, 0.4293], ["N", 0.8333, 0.1667, 0.4293], ["Ga", 0.0, 0.5, 0.3865], ["Ga", 0.1667, 0.8333, 0.3865], ["Ga", 0.0, 0.0, 0.3865], ["Ga", 0.1667, 0.3333, 0.3865], ["Ga", 0.3333, 0.6667, 0.3865], ["Ga", 0.3333, 0.1667, 0.3865], ["Ga", 0.5, 0.5, 0.3865], ["Ga", 0.6667, 0.8333, 0.3865], ["Ga", 0.5, 0.0, 0.3865], ["Ga", 0.6667, 0.3333, 0.3865], ["Ga", 0.8333, 0.6667, 0.3865], ["Ga", 0.8333, 0.1667, 0.3865], ["N", 0.1667, 0.6667, 0.3725], ["N", 0.3333, 1.0, 0.3725], ["N", 0.1667, 0.1667, 0.3725], ["N", 0.3333, 0.5, 0.3725], ["N", 0.5, 0.8333, 0.3725], ["N", 0.5, 0.3333, 0.3725], ["N", 0.6667, 0.6667, 0.3725], ["N", 0.8333, 1.0, 0.3725], ["N", 0.6667, 0.1667, 0.3725], ["N", 0.8333, 0.5, 0.3725], ["N", 0.0, 0.8333, 0.3725], ["N", 1.0, 0.3333, 0.3725], ["H", 0.3333, 1.0, 0.3502], ["H", 0.1667, 0.1667, 0.3502], ["H", 0.3333, 0.5, 0.3502], ["H", 0.5, 0.8333, 0.3502], ["H", 0.6667, 0.6667, 0.3502], ["H", 0.6667, 0.1667, 0.3502], ["H", 0.8333, 0.5, 0.3502], ["H", 0.0, 0.8333, 0.3502], ["H", 1.0, 0.3333, 0.3502], ["Ga", 0.0036, 0.4992, 0.998], ["Ga", 0.1641, 0.831, 0.0008], ["Ga", 0.9987, 0.9943, 0.9984], ["Ga", 0.1644, 0.3293, 0.0004], ["Ga", 0.3338, 0.6659, 0.0007], ["Ga", 0.331, 0.1638, 0.0002], ["Ga", 0.4958, 0.4954, 0.0003], ["Ga", 0.6639, 0.8279, 0.0019], ["Ga", 0.5019, 0.9977, 0.0001], ["Ga", 0.6667, 0.3308, 0.9982], ["Ga", 0.8281, 0.6642, 0.9992], ["Ga", 0.8344, 0.1653, 0.0007], ["N", 0.1655, 0.665, 0.0142], ["N", 0.334, 0.9985, 0.0135], ["N", 0.1643, 0.1621, 0.0137], ["N", 0.3305, 0.4968, 0.0141], ["N", 0.4996, 0.8326, 0.0148], ["N", 0.5002, 0.3303, 0.0133], ["N", 0.6614, 0.6609, 0.015], ["N", 0.8337, 0.997, 0.0135], ["N", 0.6679, 0.1665, 0.0138], ["N", 0.834, 0.4969, 0.0126], ["N", 0.9965, 0.8289, 0.0141], ["N", 0.0001, 0.3327, 0.0139], ["Ga", 0.1659, 0.666, 0.0566], ["Ga", 0.3336, 0.9998, 0.0565], ["Ga", 0.1661, 0.1658, 0.0565], ["Ga", 0.3331, 0.4997, 0.0567], ["Ga", 0.4998, 0.8334, 0.0571], ["Ga", 0.5007, 0.3332, 0.0564], ["Ga", 0.6662, 0.6656, 0.0571], ["Ga", 0.8341, 0.9998, 0.0565], ["Ga", 0.667, 0.1673, 0.0565], ["Ga", 0.8337, 0.4995, 0.0557], ["Ga", 0.9992, 0.8326, 0.0565], ["Ga", 0.0002, 0.3341, 0.0566], ["N", 0.0, 0.5, 0.0708], ["N", 0.1667, 0.8333, 0.0708], ["N", 0.0, 0.0, 0.0708], ["N", 0.1667, 0.3333, 0.0708], ["N", 0.3333, 0.6667, 0.0708], ["N", 0.3333, 0.1667, 0.0708], ["N", 0.5, 0.5, 0.0708], ["N", 0.6667, 0.8333, 0.0708], ["N", 0.5, 0.0, 0.0708], ["N", 0.6667, 0.3333, 0.0708], ["N", 0.8333, 0.6667, 0.0708], ["N", 0.8333, 0.1667, 0.0708], ["Ga", 0.0, 0.5, 0.1136], ["Ga", 0.1667, 0.8333, 0.1136], ["Ga", 0.0, 0.0, 0.1136], ["Ga", 0.1667, 0.3333, 0.1136], ["Ga", 0.3333, 0.6667, 0.1136], ["Ga", 0.3333, 0.1667, 0.1136], ["Ga", 0.5, 0.5, 0.1136], ["Ga", 0.6667, 0.8333, 0.1136], ["Ga", 0.5, 0.0, 0.1136], ["Ga", 0.6667, 0.3333, 0.1136], ["Ga", 0.8333, 0.6667, 0.1136], ["Ga", 0.8333, 0.1667, 0.1136], ["N", 0.1667, 0.6667, 0.1276], ["N", 0.3333, 1.0, 0.1276], ["N", 0.1667, 0.1667, 0.1276], ["N", 0.3333, 0.5, 0.1276], ["N", 0.5, 0.8333, 0.1276], ["N", 0.5, 0.3333, 0.1276], ["N", 0.6667, 0.6667, 0.1276], ["N", 0.8333, 1.0, 0.1276], ["N", 0.6667, 0.1667, 0.1276], ["N", 0.8333, 0.5, 0.1276], ["N", 0.0, 0.8333, 0.1276], ["N", 1.0, 0.3333, 0.1276], ["Ga", 0.1667, 0.6667, 0.1704], ["Ga", 0.3333, 1.0, 0.1704], ["Ga", 0.1667, 0.1667, 0.1704], ["Ga", 0.3333, 0.5, 0.1704], ["Ga", 0.5, 0.8333, 0.1704], ["Ga", 0.5, 0.3333, 0.1704], ["Ga", 0.6667, 0.6667, 0.1704], ["Ga", 0.8333, 1.0, 0.1704], ["Ga", 0.6667, 0.1667, 0.1704], ["Ga", 0.8333, 0.5, 0.1704], ["Ga", 0.0, 0.8333, 0.1704], ["Ga", 1.0, 0.3333, 0.1704], ["N", 0.0, 0.5, 0.1844], ["N", 0.1667, 0.8333, 0.1844], ["N", 0.0, 0.0, 0.1844], ["N", 0.1667, 0.3333, 0.1844], ["N", 0.3333, 0.6667, 0.1844], ["N", 0.3333, 0.1667, 0.1844], ["N", 0.5, 0.5, 0.1844], ["N", 0.6667, 0.8333, 0.1844], ["N", 0.5, 0.0, 0.1844], ["N", 0.6667, 0.3333, 0.1844], ["N", 0.8333, 0.6667, 0.1844], ["N", 0.8333, 0.1667, 0.1844], ["Ga", 0.0, 0.5, 0.2272], ["Ga", 0.1667, 0.8333, 0.2272], ["Ga", 0.0, 0.0, 0.2272], ["Ga", 0.1667, 0.3333, 0.2272], ["Ga", 0.3333, 0.6667, 0.2272], ["Ga", 0.3333, 0.1667, 0.2272], ["Ga", 0.5, 0.5, 0.2272], ["Ga", 0.6667, 0.8333, 0.2272], ["Ga", 0.5, 0.0, 0.2272], ["Ga", 0.6667, 0.3333, 0.2272], ["Ga", 0.8333, 0.6667, 0.2272], ["Ga", 0.8333, 0.1667, 0.2272], ["N", 0.1667, 0.6667, 0.2412], ["N", 0.3333, 1.0, 0.2412], ["N", 0.1667, 0.1667, 0.2412], ["N", 0.3333, 0.5, 0.2412], ["N", 0.5, 0.8333, 0.2412], ["N", 0.5, 0.3333, 0.2412], ["N", 0.6667, 0.6667, 0.2412], ["N", 0.8333, 1.0, 0.2412], ["N", 0.6667, 0.1667, 0.2412], ["N", 0.8333, 0.5, 0.2412], ["N", 0.0, 0.8333, 0.2412], ["N", 1.0, 0.3333, 0.2412], ["H", 0.3333, 1.0, 0.2636], ["H", 0.1667, 0.1667, 0.2636], ["H", 0.3333, 0.5, 0.2636], ["H", 0.5, 0.8333, 0.2636], ["H", 0.6667, 0.6667, 0.2636], ["H", 0.6667, 0.1667, 0.2636], ["H", 0.8333, 0.5, 0.2636], ["H", 0.0, 0.8333, 0.2636], ["H", 1.0, 0.3333, 0.2636], ["O", 0.1751, 0.3955, 0.9075], ["Zr", 0.1906, 0.6862, 0.9366], ["O", 0.8625, 0.1578, 0.7181], ["O", 0.5095, 0.6446, 0.7498], ["N", 0.0331, 0.014, 0.6568], ["O", 0.7259, 0.6246, 0.7737], ["O", 0.7946, 0.3536, 0.738], ["O", 0.5276, 0.0179, 0.9597], ["O", 0.9759, 0.8963, 0.8897], ["O", 0.7249, 0.6516, 0.8514], ["O", 0.3635, 0.2216, 0.6557], ["N", 0.8775, 0.1447, 0.8988], ["Zr", 0.7559, 0.2184, 0.8792], ["Zr", 0.839, 0.5147, 0.9368], ["Zr", 0.1015, 0.9363, 0.9278], ["N", 0.4253, 0.4384, 0.8469], ["O", 0.3108, 0.9681, 0.9136], ["O", 0.1677, 0.1413, 0.9112], ["Y", 0.3512, 0.1132, 0.7539], ["Zr", 0.7007, 0.8302, 0.861], ["O", 0.0005, 0.7946, 0.8262], ["Zr", 0.4658, 0.8057, 0.7375], ["O", 0.0414, 0.4147, 0.805], ["Zr", 0.2864, 0.4967, 0.8701], ["O", 0.1798, 0.0854, 0.847], ["O", 0.6823, 0.8116, 0.9051], ["Zr", 0.9904, 0.3109, 0.9321], ["Zr", 0.088, 0.6011, 0.8203], ["Y", 0.855, 0.3284, 0.6846], ["N", 0.8677, 0.998, 0.8414], ["Zr", 0.6971, 0.1299, 0.7489], ["O", 0.3679, 0.4398, 0.7921], ["Zr", 0.3553, 0.4464, 0.7465], ["O", 0.3617, 0.1578, 0.8049], ["O", 0.6228, 0.7548, 0.8151], ["O", 0.0566, 0.4738, 0.7065], ["O", 0.2662, 0.6497, 0.753], ["O", 0.4492, 0.5155, 0.903], ["O", 0.2468, 0.7919, 0.8013], ["Zr", 0.7255, 0.7215, 0.7333], ["O", 0.3631, 0.3871, 0.7028], ["N", 0.1244, 0.2995, 0.8497], ["O", 0.7377, 0.566, 0.9032], ["O", 0.9886, 0.5057, 0.6538], ["Y", 0.8212, 0.9887, 0.683], ["O", 0.5913, 0.0066, 0.7139], ["O", 0.1493, 0.3267, 0.7477], ["O", 0.8548, 0.9044, 0.7564], ["O", 0.0681, 0.1373, 0.7944], ["O", 0.5826, 0.0772, 0.9016], ["Zr", 0.9872, 0.1196, 0.7503], ["Y", 0.8741, 0.8584, 0.802], ["O", 0.664, 0.324, 0.9563], ["Zr", 0.6681, 0.4174, 0.7578], ["O", 0.5344, 0.5203, 0.6539], ["O", 0.667, 0.5174, 0.7174], ["Zr", 0.6357, 0.6539, 0.9362], ["Zr", 0.5691, 0.2099, 0.8201], ["O", 0.5325, 0.8561, 0.8596], ["O", 0.1439, 0.8092, 0.6567], ["O", 0.3621, 0.774, 0.6972], ["Zr", 0.2531, 0.2657, 0.8219], ["Zr", 0.5653, 0.4384, 0.8786], ["O", 0.1646, 0.8305, 0.9601], ["Zr", 0.1963, 0.2113, 0.6788], ["O", 0.6822, 0.356, 0.6571], ["Zr", 0.312, 0.3358, 0.9313], ["N", 0.0126, 0.501, 0.9551], ["Zr", 0.9419, 0.7061, 0.8703], ["Y", 0.4872, 0.6773, 0.6728], ["O", 0.4602, 0.3421, 0.7531], ["Zr", 0.0635, 0.8933, 0.6885], ["Zr", 0.4259, 0.0048, 0.6932], ["O", 0.1572, 0.3266, 0.6539], ["O", 0.7506, 0.1964, 0.8334], ["Zr", 0.5624, 0.5488, 0.8109], ["O", 0.8332, 0.1639, 0.6556], ["O", 0.1556, 0.3155, 0.9599], ["O", 0.4301, 0.0025, 0.8359], ["O", 0.2979, 0.7007, 0.8979], ["O", 0.2953, 0.6353, 0.6507], ["O", 0.0038, 0.6018, 0.7771], ["O", 0.3596, 0.9287, 0.7419], ["Zr", 0.1524, 0.6406, 0.6808], ["O", 0.0185, 0.6989, 0.9124], ["O", 0.5826, 0.1987, 0.7731], ["Zr", 0.2158, 0.9499, 0.8223], ["O", 0.5714, 0.9315, 0.7722], ["O", 0.8556, 0.3724, 0.9071], ["O", 0.2567, 0.0391, 0.7034], ["O", 0.8475, 0.1649, 0.96], ["O", 0.4817, 0.0099, 0.6535], ["O", 0.6257, 0.8002, 0.7094], ["Zr", 0.4815, 0.1454, 0.9355], ["Zr", 0.9347, 0.2058, 0.8166], ["N", 0.866, 0.1817, 0.7746], ["O", 0.9537, 0.546, 0.853], ["O", 0.3275, 0.6781, 0.9612], ["O", 0.0554, 0.0819, 0.7114], ["O", 0.5262, 0.2123, 0.7084], ["O", 0.2748, 0.6184, 0.838], ["O", 0.4651, 0.2916, 0.9098], ["O", 0.1866, 0.8239, 0.8601], ["O", 0.0908, 0.7416, 0.7137], ["O", 0.0051, 0.9721, 0.9587], ["Y", 0.6928, 0.9882, 0.933], ["O", 0.4727, 0.4855, 0.9595], ["Zr", 0.0315, 0.1057, 0.8759], ["Zr", 0.5418, 0.374, 0.6833], ["Zr", 0.3734, 0.8899, 0.8795], ["O", 0.6338, 0.4096, 0.8051], ["O", 0.1518, 0.9375, 0.7749], ["O", 0.862, 0.8029, 0.7], ["Zr", 0.1628, 0.7704, 0.7565], ["Y", 0.4552, 0.8198, 0.8137], ["O", 0.6633, 0.8399, 0.6514], ["Y", 0.0176, 0.4278, 0.7548], ["N", 0.7897, 0.6433, 0.9589], ["O", 0.6101, 0.2948, 0.8608], ["O", 0.3359, 0.1685, 0.959], ["O", 0.6496, 0.811, 0.9617]]}, "definitions": "The barrier for holes is the channel's valence edge less the insulator's, and that for electrons is the insulator's conduction edge less the channel's. By our own rule, the glass's valence edge passes over one filled level for every 20 anions, which in oxides usually puts it 0.2 to 0.7 eV under the highest, and with nitrogen can put it further. Its conduction edge passes over up to as many empty levels that are spread over fewer than ten atoms.", "run_times": ["r²SCAN and HSE06 on the channel's crystal (4 atoms): 11 s on 16 vCPUs (Intel Xeon).", "melt, quench and vibrations of the glass with PET-MAD, 6 runs (98 atoms): 2,125 to 4,148 s each on 4 vCPUs (AMD EPYC).", "r²SCAN relaxation of the glass in the DFT code, 6 runs (98 atoms): 139 to 574 s each on 16 vCPUs (Intel Xeon).", "levels of the glass in the DFT code, once with HSE06 and twice with dielectric-dependent PBE0, 6 runs (98 atoms): 274 to 1,052 s each on 16 vCPUs (Intel Xeon).", "melt and quench of the insulator on the channel with PET-MAD, 10 runs (289 atoms): 1,428 to 4,522 s each on 16 vCPUs (AMD EPYC).", "r²SCAN relaxation of the stack in the DFT code, 10 runs (379 atoms): 509 to 1,255 s each on 16 vCPUs (Intel Xeon)."]}